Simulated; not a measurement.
{"formula": "MgRh6Al5", "space_group": "Immm", "property": "surface energy and work function", "of": {"face": "(0 0 1)", "terminations": ["Rh2Al2, with Rh2Al2 at 2.09 Å beneath it as cut", "MgRh2Al, with Rh2Al2 at 2.13 Å beneath it as cut"]}, "method": {"name": "r²SCAN on a slab", "program": "dft", "known_error": "In our r²SCAN tests, work functions were 0.2 eV too low on average and up to 0.7 (37 faces of 16 crystals), and five elements' mean surface energies within 21% of measurement; compounds' are untested."}, "notes": ["The surface stress is rough: in our test on one face of a metal, it went from 0.8 to 1.9 N/m with the mesh and the thickness.", "The slab's two sides differ, so its energy and stress are their means, and any pair of numbers is in the order of the terminations.", "The slab is bare and stoichiometric. A learned potential (PET-OMat) chose its cut and starting positions, from which r²SCAN relaxed it, with its middle held. A reconstruction may have been missed, and no other thickness was tried."], "values": {"mean_surface_energy_J_per_m2": 2.09, "work_function_eV": [4.82, 4.41], "mean_tensile_surface_stress_averaged_over_directions_N_per_m": 2.5, "outer_atoms_move_out_from_slab_middle_A": [{"Al": 0.01, "Rh": -0.05}, {"Mg": 0.25, "Rh": -0.13, "Al": -0.03}]}, "structure": {"cell": {"a": 4.228, "b": 5.984, "c": 12.679}, "sites": [["Mg", "2a", 0, 0, 0], ["Rh", "4h", 0, 0.2428, 0.5], ["Rh", "8l", 0, 0.2536, 0.1694], ["Al", "2d", 0.5, 0, 0.5], ["Al", "4i", 0, 0, 0.3329], ["Al", "4j", 0.5, 0, 0.1647]], "relaxed_in": "r²SCAN", "starting_structure": "a calculated one from the Alexandria database", "slab": {"atoms": 24, "thickness_A": 12.7, "surface_cell": {"a": 4.23, "b": 5.98, "gamma": 90.0}}}, "ground_state": {"method": "r²SCAN", "program": "dft", "energy_above_hull_meV_per_atom": 0, "magnetic_order": "none"}, "notes_on_the_results": {"notes": ["The cut breaks 23.7 Rh–Al (2.57 to 2.61 Å), 15.8 Rh–Rh (3.01 Å), 7.9 Al–Al (2.99 Å), 7.9 Mg–Al (2.97 Å) and 7.9 Mg–Rh (2.63 Å) bonds per nm², for the two new faces together."]}, "run_times": {"this_property": ["The learned potential PET-OMat, first guess at the structure, which DFT may not use (12 atoms): 7 s on 4 vCPUs (AMD EPYC).", "The learned potential PET-OMat, screening and relaxations of candidate slabs, 3 runs (at most 112 atoms): from 52 s (1 face) to 5.1 min (15 faces) on 16 vCPUs (AMD EPYC), summing to 6.9 min.", "r²SCAN relaxation in a fixed cell, 4 runs (cell with vacuum): from 40 s (60 atoms, 21 k-points, 4 steps) to 69 s (48 atoms, 25 k-points, 5 steps) on 16 vCPUs (Intel Xeon), summing to 3.3 min.", "r²SCAN single point, 8 runs: from 35 s (60 atoms, 50 k-points, cell with vacuum) to 1.8 min (12 atoms, 1,248 k-points) on 16 vCPUs (Intel Xeon), summing to 10 min.", "Together these used 5.4 vCPU-hours.", "These runs were for 4 cuts of its faces together."]}}